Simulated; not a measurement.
{"formula": "Sc2HfZn2", "space_group": "Cmcm", "property": "electric field gradients and quadrupole couplings", "method": {"name": "r²SCAN", "program": "dft", "known_error": "In our tests on 74 crystals, 83 quadrupole couplings of various elements lay typically 10% from the measured ones, and within 25% four times in five, though small ones can be far off."}, "notes": ["The gradients are for atoms at rest. Vzz is the tensor's principal value of largest size. A coupling is the size of eQVzz/h, for the isotope's tabulated quadrupole moment Q (Stone, IAEA, INDC(NDS)-0833, 2021). A site's number counts its element's sites in the structure's order.", "Spin–orbit coupling is left out, which can move the gradients at and beside Hf. In our tests it moved some heavy elements' by next to nothing, and Bi's in Bi₂Se₃ by over half."], "caution": "Some of these results are doubtful; see the notes after them.", "values": {"sites": {"Sc1": {"Vzz_1e21_V_per_m2": -0.39, "asymmetry": 0.57, "Vzz_axis": "along b", "isotope": "45Sc", "quadrupole_coupling_size_MHz": 2.1, "highest_NQR_line_MHz": 0.434}, "Sc2": {"Vzz_1e21_V_per_m2": 3.89, "asymmetry": 0.2, "Vzz_axis": "along c", "isotope": "45Sc", "quadrupole_coupling_size_MHz": 20.7, "highest_NQR_line_MHz": 4.42}, "Hf": {"Vzz_1e21_V_per_m2": 9.49, "asymmetry": 0.1, "isotope": "177Hf", "quadrupole_coupling_size_MHz": 774, "highest_NQR_line_MHz": 166}, "Zn1": {"Vzz_1e21_V_per_m2": -1.07, "asymmetry": 0.32, "isotope": "67Zn", "quadrupole_coupling_size_MHz": 3.17, "highest_NQR_line_MHz": 0.932}, "Zn2": {"Vzz_1e21_V_per_m2": 1.7, "asymmetry": 0.82, "isotope": "67Zn", "quadrupole_coupling_size_MHz": 5.02, "highest_NQR_line_MHz": 1.37}}}, "structure": {"cell": {"a": 3.325, "b": 24.379, "c": 4.725}, "sites": [["Sc", "4c", 0, 0.0462, 0.25], ["Sc", "4c", 0, 0.2362, 0.25], ["Hf", "4c", 0, 0.8524, 0.25], ["Zn", "4c", 0, 0.4492, 0.25], ["Zn", "4c", 0, 0.6419, 0.25]], "relaxed_in": "r²SCAN", "starting_structure": "a calculated one from the Alexandria database"}, "ground_state": {"method": "r²SCAN", "program": "dft", "energy_above_hull_meV_per_atom": 83, "magnetic_order": "none"}, "notes_on_the_results": {"notes": ["At Hf, Zn1 and Zn2, a coarser mesh of k-points may change the gradient by up to a quarter, or by 0.04 × 10²¹ V/m² where it is small.", "Where the asymmetry is near 1, Vzz's sign and axis say little."]}, "run_times": {"this_property": ["r²SCAN single point with electric field gradients, 2 runs (10 atoms): 22 s (1,120 k-points) and 39 s (2,250 k-points) on 16 vCPUs (Intel Xeon)."]}}